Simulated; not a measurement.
{"formula": "Rb4Cd2PbGe", "space_group": "Amm2", "property": "relaxed structure and formation energy", "method": {"name": "r²SCAN", "program": "dft", "known_error": "On alloys and other crystals with few anions or none in our tests, it missed measured formation enthalpies by 0.05 eV per atom and volumes by 1.5% on average. Its competing phases and elements may have used any of our builds. Put on one zero, their energies agreed within 0.13 meV per atom in nine of ten, but about one magnetic run in fifty ended in another state."}, "notes": ["A learned potential took the relaxation's first steps, and DFT finished it. No distortion of lower symmetry was looked for, except any that an order of spins or orbitals brings, so the crystal may be unstable against one.", "The values with spin–orbit coupling rest on a further run, with no atom moved. All the others leave it out.", "The hull is built from a list of measured and predicted phases of these elements, in the same method. Most of those were relaxed by a learned potential and then loosely by DFT, which in a few left the potential's cell as it was.", "Without spin–orbit coupling, which lowers free atoms of Tl, Pb, Bi and Po, the cohesive energy is too high.", "A label such as Rb1 counts that element's sites, in the structure's order.", "The formation energy is relative to bcc Rb, hcp Cd, fcc Pb and diamond Ge.", "Our list of phases has no other structure of this formula, so none was compared.", "Without spin–orbit coupling, the gap in r²SCAN of a compound of Pb, Bi or Po can be far wider than the real one, as it is in PbTe and Bi₂Te₃."], "caution": "Some of these results are doubtful; see the notes after them.", "values": {"formation_energy_eV_per_atom": -0.223, "energy_above_hull_meV_per_atom": 2, "cohesive_energy_eV_per_atom": 1.7, "band_gap_eV": 0.35, "gap_is_direct": false, "least_direct_gap_eV": 0.47, "density_g_per_cm3": 4.36, "volume_Å3_per_atom": 40.29, "magnetic_order": "none", "formation_energy_with_spin_orbit_eV_per_atom": -0.23, "band_gap_with_spin_orbit_eV": 0.33, "least_direct_gap_with_spin_orbit_eV": 0.43, "dimensions_of_bonding": 3, "is_polar": true, "nearest_neighbours_Å": {"Cd–Ge": 2.61, "Cd–Pb": 2.84, "Rb–Rb": 3.76, "Rb–Ge": 3.81}, "neighbours": {"Rb1": "7 Rb at 3.76 to 4.67 Å, 2 Pb at 3.86 and 3.90 Å, 4 Cd (2 at 3.87 and 2 at 4.38 Å) and 2 Ge at 3.92 Å", "Rb2": "2 Ge at 3.81 and 3.82 Å, 7 Rb at 3.91 to 4.61 Å, 2 Pb at 3.99 Å and 4 Cd (2 at 4.08 and 2 at 4.16 Å)", "Cd": "1 Ge at 2.61 Å, 1 Pb at 2.84 Å, 2 Cd at 3.17 and 3.51 Å and 8 Rb at 3.87 to 4.38 Å", "Pb": "2 Cd at 2.84 Å (76° apart) and 8 Rb (2 at 3.86, 2 at 3.90 and 4 at 3.99 Å)", "Ge": "2 Cd at 2.61 Å (75° apart) and 8 Rb (2 at 3.81, 2 at 3.82 and 4 at 3.92 Å)"}, "lowest_mixture_of_other_formulas": [{"formula": "Rb2CdGe", "space_group": "Cmcm", "share_of_atoms": 0.5, "formation_energy_eV_per_atom": -0.189, "structure_is_from": "Alexandria"}, {"formula": "Rb2CdPb", "space_group": "Cmcm", "share_of_atoms": 0.5, "formation_energy_eV_per_atom": -0.262, "structure_is_by_analogy": true}], "energy_above_that_mixture_meV_per_atom": 2}, "structure": {"cell": {"a": 6.68, "b": 11.292, "c": 8.546}, "sites": [["Rb", "4d", 0, 0.1665, 0], ["Rb", "4e", 0.5, 0.1733, 0.2867], ["Cd", "4c", 0.2624, 0, 0.6619], ["Pb", "2a", 0, 0, 0.4002], ["Ge", "2b", 0.5, 0, 0.9043]], "relaxed_in": "r²SCAN", "before_relaxation": {"source": "a calculated one from the Open Quantum Materials Database", "space_group": "Amm2", "cell": {"a": 6.799, "b": 11.381, "c": 8.63}, "sites": [["Rb", "4d", 0, 0.1693, 0], ["Rb", "4e", 0.5, 0.175, 0.2925], ["Cd", "4c", 0.2612, 0, 0.6612], ["Pb", "2a", 0, 0, 0.3961], ["Ge", "2b", 0.5, 0, 0.9047]]}}, "notes_on_the_results": {"notes": ["With a gap as narrow as this crystal's, r²SCAN can put the wrong valley lowest, as it does in Ge.", "No moments survive from a start with parallel spins.", "The band gap is indirect, from the zone-boundary point k = (0, 1, 0) to Γ. The least direct gap lies at Γ. Here k is in the reciprocal axes of the conventional cell.", "Spin–orbit coupling changes the gap by at most a third, and on average narrows the direct gaps by under a third of the least one, so the bands are taken not to be inverted by it."]}, "run_times": {"relaxation_and_ground_state": ["The learned potential PET-MAD, first guess at the structure, which DFT may not use (8 atoms): 14 s on 4 vCPUs (Intel Xeon).", "r²SCAN single point, 5 runs (8 atoms): from 10 s (36 k-points, light settings) to 44 s (192 k-points) on 4 vCPUs (Intel Xeon), summing to 2.1 min.", "r²SCAN relaxation (8 atoms, 72 k-points, 5 steps): 48 s on 4 vCPUs (Intel Xeon).", "r²SCAN relaxation (8 atoms, 144 k-points, 4 steps): 18 s on 16 vCPUs (Intel Xeon).", "r²SCAN single point with band energies (8 atoms, 72 k-points, bands at 84 k-points): 15 s on 16 vCPUs (Intel Xeon).", "r²SCAN single point with band energies (8 atoms, 72 k-points, bands at 8 k-points): 19 s on 4 vCPUs (Intel Xeon).", "r²SCAN+SOC single point with band energies, 2 runs (8 atoms, 36 k-points): 15 s (bands at 12 k-points) and 20 s (with a search for the band edges over many further k-points) on 16 vCPUs (Intel Xeon).", "Together these used 32 vCPU-minutes."]}}